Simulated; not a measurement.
{"formula": "La2Te4O11", "space_group": "C2/c", "property": "electronic permittivity and Born charges", "method": {"name": "HSE06 perturbation theory, with the ions held, on the structure from r²SCAN", "program": "dft", "known_error": "In our tests of HSE06 on 19 crystals without moments, the electronic permittivity was typically 2% from the measured one, and at worst 35% too low."}, "notes": ["Those differ slightly, which adds to the error of any difference between the runs, and can by itself fail a check.", "The indices and the reflectance, at normal incidence, hold well below the gap and above the vibrations, and the polarisability is by Clausius and Mossotti's relation. A single permittivity is a mean over directions, and the single index and the reflectance follow from the mean electronic permittivity. The principal indices are listed lowest first, and the birefringence is their spread.", "Tensors have x along a and y in the plane of a and b, and a Born tensor is that of the atom at its site's listed position, with a row for each direction of the field. An element's sites are numbered in the structure's order.", "The structure's stability wasn't tested in HSE06.", "The values leave out spin–orbit coupling.", "The remaining notes are on the crystal's structure and ground state.", "The gap in r²SCAN is typically 20 to 30% too narrow, by our tests."], "caution": "Some of these results are doubtful; see the notes after them.", "values": {"electronic_permittivity": 4.02, "refractive_index": 2.01, "principal_refractive_indices": [1.886, 1.991, 2.132], "birefringence": 0.246, "reflectance_below_the_gap": 0.112, "electronic_polarisability_Å3_per_formula_unit": 32.7, "electronic_permittivity_tensor": [[4.29, 0, -0.43], [0, 3.96, 0], [-0.43, 0, 3.82]], "born_charges_e": [{"site": "La", "mean": 4.51, "tensor": [[4.29, 0.03, -0.44], [-0.02, 4.67, 0.23], [-0.25, -0.07, 4.58]]}, {"site": "Te1", "mean": 3.97, "tensor": [[5.13, -0.54, -1.07], [0.07, 3.19, 0.62], [-1.21, 0.87, 3.59]]}, {"site": "Te2", "mean": 3.51, "tensor": [[4.15, 0.62, -0.41], [0.26, 3.64, -0.49], [-0.38, -0.56, 2.75]]}, {"site": "O1", "mean": -2.49, "tensor": [[-4.33, 0, 1.04], [0, -1.34, 0], [2.08, 0, -1.8]]}, {"site": "O2", "mean": -2.16, "tensor": [[-2.05, -0.17, -0.28], [-0.33, -1.89, -0.83], [-0.41, -0.53, -2.55]]}, {"site": "O3", "mean": -2.16, "tensor": [[-2.36, 0.38, 1.01], [0.38, -2.04, -0.99], [0.49, -0.82, -2.07]]}, {"site": "O4", "mean": -2.01, "tensor": [[-1.53, 0.72, 0.46], [0.27, -2.58, -0.95], [0.17, -0.58, -1.91]]}, {"site": "O5", "mean": -2.12, "tensor": [[-2.03, -0.31, -0.01], [-0.42, -2.4, -1.3], [-0.09, -0.83, -1.94]]}, {"site": "O6", "mean": -2.3, "tensor": [[-3.44, -0.79, 0.24], [-0.97, -1.92, -0.36], [0.65, 0, -1.54]]}]}, "structure": {"cell": {"a": 12.864, "b": 5.318, "c": 16.556, "beta": 105.32}, "sites": [["La", "8f", 0.1184, 0.2453, 0.038], ["Te", "8f", 0.1177, 0.2278, 0.7019], ["Te", "8f", 0.1324, 0.2203, 0.3723], ["O", "4e", 0, 0.651, 0.25], ["O", "8f", 0.0261, 0.0968, 0.6026], ["O", "8f", 0.075, 0.3754, 0.4527], ["O", "8f", 0.1443, 0.4508, 0.1717], ["O", "8f", 0.2066, 0.0389, 0.9411], ["O", "8f", 0.2513, 0.4281, 0.3722]], "relaxed_in": "r²SCAN", "starting_structure": "a measured one from the Crystallography Open Database"}, "ground_state": {"method": "r²SCAN", "program": "dft", "energy_above_hull_meV_per_atom": 0, "magnetic_order": "none"}, "notes_on_the_results": {"notes": ["The field's k-mesh was a little too coarse. So HSE06's response is corrected by two thirds of the change that r²SCAN shows from that mesh to a converged one, since HSE06's electronic permittivity changed by about that share in our tests. Uncorrected, the mean electronic permittivity is 4.01."]}, "run_times": {"this_property": ["HSE06 single point (34 atoms, 9 k-points): 27 s on 16 vCPUs (AMD EPYC).", "HSE06 DFPT permittivity and Born charges with their ground state (34 atoms, 9 k-points): 21 min on 32 vCPUs (AMD EPYC).", "r²SCAN DFPT permittivity and Born charges with their ground state (34 atoms, 9 k-points): 2.3 min on 16 vCPUs (AMD EPYC).", "r²SCAN DFPT permittivity and Born charges with their ground state (34 atoms, 25 k-points, further k-points of its own for the field's response): 85 s on 16 vCPUs (Intel Xeon).", "Together these used 12 vCPU-hours."]}}